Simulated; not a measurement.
{"formula": "La3Pd6Sn5", "space_group": "Pmmn", "property": "plasma frequency and Fermi velocity", "method": {"name": "r²SCAN", "program": "The DFT code and BoltzTraP2 26.3.1", "known_error": "In our tests on 28 metals, its plasma frequencies missed the measured ones by 13% in the median and were mostly too high, most of all in the magnets Fe and FeSn, at 1.7 and 2.6 times the measured."}, "notes": ["BoltzTraP2 interpolated the bands from 1120 irreducible k-points. The sums over the Fermi surface are at 300 K, without spin–orbit coupling. The plasma frequency is Drude's, unscreened. All electrons are taken to have one mean free path λ, which isn't calculated. Correlations that make electrons heavier are left out."], "values": {"plasma_frequency_eV": 3.08, "rms_fermi_velocity_1e5_m_per_s": 4.12, "resistivity_times_mean_free_path_1e-16_ohm_m2": 22.6, "lowest_plasma_frequency_eV": 2.03, "highest_plasma_frequency_eV": 4.1, "resistivity_times_mean_free_path_along_best_axis_1e-16_ohm_m2": 12.3, "resistivity_times_mean_free_path_along_worst_axis_1e-16_ohm_m2": 49.4}, "structure": {"origin_choice": 2, "cell": {"a": 4.529, "b": 13.92, "c": 9.873}, "sites": [["La", "2a", 0.25, 0.25, 0.2288], ["La", "4e", 0.25, 0.5696, 0.2522], ["Pd", "2b", 0.25, 0.75, 0.0279], ["Pd", "2b", 0.25, 0.75, 0.5099], ["Pd", "4e", 0.25, 0.1101, 0.986], ["Pd", "4e", 0.25, 0.5609, 0.6089], ["Sn", "2a", 0.25, 0.25, 0.7965], ["Sn", "4e", 0.25, 0.1301, 0.5178], ["Sn", "4e", 0.25, 0.5774, 0.8845]], "relaxed_in": "r²SCAN", "starting_structure": "a calculated one from the Alexandria database"}, "ground_state": {"method": "r²SCAN", "program": "dft", "energy_above_hull_meV_per_atom": 19, "magnetic_order": "none"}, "notes_on_the_results": {"notes": ["The plasma frequency is 4.10 eV along a, 2.76 along c and 2.03 along b, with a root mean square of 3.08. On their own k-mesh, these sums have 0.48 states per eV and atom at the Fermi level.", "The resistivity times λ is 12.3 × 10⁻¹⁶ Ω m² along a, 32.2 along c and 49.4 along b, with a harmonic mean of 22.6."]}, "run_times": {"this_property": ["r²SCAN single point with band energies, 11 runs (28 atoms, 72 k-points): from 52 s (bands at 30 k-points) to 5.3 min (bands at 432 k-points) on 16 vCPUs, summing to 34 min.", "BoltzTraP2, band interpolation and Boltzmann transport, 5 runs (28 atoms): from 3 s (14 bands, 30 irreducible k-points) to 9 s (15 bands, 1,120 irreducible k-points) on 4 vCPUs (AMD EPYC), summing to 22 s.", "Together these used 9.1 vCPU-hours."]}}